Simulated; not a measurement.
{"formula": "Pr(SO4)(OH)", "space_group": "P2_1/c", "property": "electric field gradients and quadrupole couplings", "method": {"name": "r²SCAN", "program": "our DFT code", "known_error": "In our tests on 74 crystals, 83 quadrupole couplings of various elements lay typically 10% from the measured ones, and within 25% four times in five, though small ones can be far off."}, "notes": ["The gradients are for atoms at rest. Vzz is the tensor's principal value of largest size. A coupling is the size of eQVzz/h, for the isotope's tabulated quadrupole moment Q (Stone, IAEA, INDC(NDS)-0833, 2021). A site's number counts its element's sites in the structure's order.", "Our tests had no ²H. Where water or a CH₃, NH₃ or NH₄ group turns, a measured coupling is an average, and can be far smaller.", "Any hyperfine field from the 4f moments of Pr is left out.", "The remaining notes are on the crystal's structure and ground state.", "Pr is calculated as trivalent, with its 4f electrons held in the core, so their moment and levels are left out. Its PAW file is pslibrary's, regenerated with an added f projector that was set by agreement with VASP.", "Pr's filled 4f level can really lie above the anions' bands, and narrow the gap greatly.", "The gap in r²SCAN is usually too narrow, unless a real 4f level lies inside it."], "values": {"sites": {"Pr": {"Vzz_1e21_V_per_m2": null}, "H": {"Vzz_1e21_V_per_m2": 4.08, "asymmetry": 0.02, "isotope": "2H", "quadrupole_coupling_size_MHz": 0.282, "highest_NQR_line_MHz": 0.213}, "S": {"Vzz_1e21_V_per_m2": 1.63, "asymmetry": 0.52, "isotope": "33S", "quadrupole_coupling_size_MHz": 2.73, "highest_NQR_line_MHz": 1.43}, "O1": {"Vzz_1e21_V_per_m2": 13.7, "asymmetry": 0.28, "Vzz_axis": "towards a neighbouring S", "isotope": "17O", "quadrupole_coupling_size_MHz": 8.49, "highest_NQR_line_MHz": 2.51}, "O2": {"Vzz_1e21_V_per_m2": 13.5, "asymmetry": 0.01, "Vzz_axis": "towards a neighbouring S", "isotope": "17O", "quadrupole_coupling_size_MHz": 8.37, "highest_NQR_line_MHz": 2.51}, "O3": {"Vzz_1e21_V_per_m2": 11.4, "asymmetry": 0.16, "Vzz_axis": "towards a neighbouring H", "isotope": "17O", "quadrupole_coupling_size_MHz": 7.07, "highest_NQR_line_MHz": 2.11}, "O4": {"Vzz_1e21_V_per_m2": 13.2, "asymmetry": 0.06, "Vzz_axis": "towards a neighbouring S", "isotope": "17O", "quadrupole_coupling_size_MHz": 8.16, "highest_NQR_line_MHz": 2.45}, "O5": {"Vzz_1e21_V_per_m2": 13.6, "asymmetry": 0.17, "Vzz_axis": "towards a neighbouring S", "isotope": "17O", "quadrupole_coupling_size_MHz": 8.43, "highest_NQR_line_MHz": 2.51}}}, "structure": {"cell": {"a": 4.52, "b": 12.578, "c": 7.092, "beta": 111.38}, "sites": [["Pr", "4e", 0.1636, 0.0653, 0.3017], ["H", "4e", 0.2096, 0.6542, -0.028], ["S", "4e", 0.4031, 0.1448, 0.8857], ["O", "4e", 0.198, 0.0688, 0.9482], ["O", "4e", 0.2254, 0.2438, 0.816], ["O", "4e", 0.2368, 0.586, 0.0402], ["O", "4e", 0.3055, 0.6653, 0.441], ["O", "4e", 0.4696, 0.0953, 0.7163]], "relaxed_in": "r²SCAN", "starting_structure": "a measured one from the Crystallography Open Database"}, "ground_state": {"method": "r²SCAN", "program": "our DFT code", "energy_above_hull_meV_per_atom": 0, "magnetic_order_without_4f_moments": "none"}, "notes_on_the_results": {"notes": ["In 10²¹ V/m², Vzz comes out as +6.87 (asymmetry 0.73) at Pr. That isn't given as a value, since the 4f electrons are frozen as a round shell, which leaves out their own gradient.", "By Löwdin's projections, O1's p orbital along the axis of Vzz holds 1.44 electrons, and the two across it 1.79 each on average; O2's p orbital along the axis of Vzz holds 1.44 electrons, and the two across it 1.79 each on average; O5's p orbital along the axis of Vzz holds 1.44 electrons, and the two across it 1.79 each on average. These counts move charge from anions to cations, so they compare only between sites with like neighbours, and to about 0.03 electron. In our tests such counts followed large changes of a gradient, but not always those of about 10%."]}, "run_times": {"this_property": ["Our DFT code, r²SCAN single point with electric field gradients (32 atoms, 96 k-points): 13 s on 16 vCPUs (AMD EPYC).", "Our DFT code, r²SCAN single point (32 atoms, 96 k-points): 23 s on 16 vCPUs (AMD EPYC).", "Together these used 9.6 vCPU-minutes."]}}